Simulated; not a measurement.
{"formula": "C28H18Cl6Cu2N2O16", "space_group": "P-1", "property": "electric field gradients and quadrupole couplings", "method": {"name": "r²SCAN+rVV10", "program": "dft", "known_error": "In our tests on 74 crystals, none a known magnet or with a U, 83 quadrupole couplings lay typically 10% from the measured ones, but small ones can be far off, and in four salts with nearly degenerate d orbitals Fe's Mössbauer splittings were mostly 1.6 to 3 times too large."}, "notes": ["The gradients are for atoms at rest. Vzz is the tensor's principal value of largest size. A coupling is the size of eQVzz/h, for the isotope's tabulated quadrupole moment Q (Stone, IAEA, INDC(NDS)-0833, 2021). A site's number counts its element's sites in the structure's order.", "The gradients are those of the magnetic state, whose order, uneven filling of the orbitals or slight distortion can give a site a gradient or an asymmetry that the structure's symmetry forbids. Where it makes a site's atoms differ, the largest is given. An NQR line leaves out the hyperfine field of that order, which would split it.", "Our tests had no ²H, and no ¹⁴N in a molecule. Where water or a CH₃, NH₃ or NH₄ group turns, a measured coupling is an average, and can be far smaller.", "The remaining notes are on the crystal's structure and ground state.", "r²SCAN binds monovalent Cu in oxides too weakly against divalent Cu and the metal, by about 0.1 eV for each Cu atom in our test against measurement. So it makes Cu₂O unstable against CuO and Cu, though the real one is stable. r²SCAN binds monovalent Cu in halides too weakly against divalent Cu and the metal, by 0.3 to 0.5 eV for each Cu atom in our tests against measurement. So it makes the real CuCl, CuBr and CuI unstable, and halides with less Cu too stable.", "Without a U, the gap in r²SCAN+rVV10 of a compound with moments on an open d shell can be several times too narrow.", "r²SCAN+rVV10 can choose the wrong magnetic order, or give one to a crystal that really has none."], "caution": "Some of these results are doubtful; see the notes after them.", "structure": {"cell": {"a": 9.322, "b": 9.246, "c": 10.109, "alpha": 79.62, "beta": 91.81, "gamma": 65.71}, "sites": [["N", "2i", 0.1208, 0.3052, 0.3868], ["H", "2i", 0.0098, 0.4206, 0.8828], ["H", "2i", 0.0066, 0.3962, 0.3595], ["H", "2i", 0.0527, 0.2451, 0.5736], ["H", "2i", 0.1232, 0.5018, 0.9124], ["H", "2i", 0.1973, 0.3546, 0.2017], ["H", "2i", 0.2168, 0.5369, 0.4993], ["H", "2i", 0.263, 0.4124, 0.6384], ["H", "2i", 0.3148, 0.0207, 0.6592], ["H", "2i", 0.4668, 0.1407, 0.2707], ["Cu", "2i", 0.2985, 0.1778, 0.9246], ["C", "2i", 0.0201, 0.0061, 0.1425], ["C", "2i", 0.0881, 0.0476, 0.9039], ["C", "2i", 0.1092, 0.054, 0.0512], ["C", "2i", 0.1497, 0.2146, 0.5123], ["C", "2i", 0.2314, 0.2778, 0.3018], ["C", "2i", 0.2533, 0.6443, 0.0815], ["C", "2i", 0.2728, 0.6483, 0.2336], ["C", "2i", 0.2974, 0.091, 0.558], ["C", "2i", 0.3504, 0.6883, 0.9945], ["C", "2i", 0.3873, 0.6988, 0.2785], ["C", "2i", 0.382, 0.1574, 0.3434], ["C", "2i", 0.419, 0.0628, 0.4749], ["C", "2i", 0.4606, 0.737, 0.0432], ["C", "2i", 0.4791, 0.7425, 0.1902], ["O", "2i", 0.1081, 0.4288, 0.8604], ["O", "2i", 0.1504, 0.6023, 0.0439], ["O", "2i", 0.1848, 0.5164, 0.5888], ["O", "2i", 0.1734, 0.0949, 0.8294], ["O", "2i", 0.1874, 0.6059, 0.3065], ["O", "2i", 0.2123, 0.1026, 0.0816], ["O", "2i", 0.4142, 0.2125, 0.7762], ["O", "2i", 0.4485, 0.2206, 0.0296], ["Cl", "2i", 0.0412, 0.0137, 0.31], ["Cl", "2i", 0.3345, 0.6768, 0.8264], ["Cl", "2i", 0.4108, 0.7056, 0.4466]], "relaxed_in": "r²SCAN+rVV10", "starting_structure": "a measured one from the Crystallography Open Database"}, "values": {"sites": {"N": {"Vzz_1e21_V_per_m2": 1.95, "asymmetry": 0.41, "isotope": "14N", "quadrupole_coupling_size_MHz": 0.961, "highest_NQR_line_MHz": 0.818}, "H1": {"Vzz_1e21_V_per_m2": 3.43, "asymmetry": 0.11, "isotope": "2H", "quadrupole_coupling_size_MHz": 0.237, "highest_NQR_line_MHz": 0.184}, "H2": {"Vzz_1e21_V_per_m2": 2.52, "asymmetry": 0.1, "isotope": "2H", "quadrupole_coupling_size_MHz": 0.174, "highest_NQR_line_MHz": 0.135}, "H3": {"Vzz_1e21_V_per_m2": 2.75, "asymmetry": 0.07, "isotope": "2H", "quadrupole_coupling_size_MHz": 0.19, "highest_NQR_line_MHz": 0.146}, "H4": {"Vzz_1e21_V_per_m2": 3.59, "asymmetry": 0.11, "isotope": "2H", "quadrupole_coupling_size_MHz": 0.248, "highest_NQR_line_MHz": 0.193}, "H5": {"Vzz_1e21_V_per_m2": 2.83, "asymmetry": 0.08, "isotope": "2H", "quadrupole_coupling_size_MHz": 0.196, "highest_NQR_line_MHz": 0.151}, "H6": {"Vzz_1e21_V_per_m2": 3.8, "asymmetry": 0.13, "isotope": "2H", "quadrupole_coupling_size_MHz": 0.263, "highest_NQR_line_MHz": 0.206}, "H7": {"Vzz_1e21_V_per_m2": 4.13, "asymmetry": 0.1, "isotope": "2H", "quadrupole_coupling_size_MHz": 0.286, "highest_NQR_line_MHz": 0.222}, "H8": {"Vzz_1e21_V_per_m2": 2.89, "asymmetry": 0.06, "isotope": "2H", "quadrupole_coupling_size_MHz": 0.199, "highest_NQR_line_MHz": 0.153}, "H9": {"Vzz_1e21_V_per_m2": 2.84, "asymmetry": 0.07, "isotope": "2H", "quadrupole_coupling_size_MHz": 0.196, "highest_NQR_line_MHz": 0.151}, "Cu": {"Vzz_1e21_V_per_m2": -14.7, "asymmetry": 0.25, "Vzz_axis": "at 84° to its shortest bond (to O)", "isotope": "63Cu", "quadrupole_coupling_size_MHz": 78.4, "highest_NQR_line_MHz": 39.6}, "C1": {"Vzz_1e21_V_per_m2": 3.41, "asymmetry": 0.07}, "C2": {"Vzz_1e21_V_per_m2": 3.26, "asymmetry": 0.67}, "C3": {"Vzz_1e21_V_per_m2": 3.16, "asymmetry": 0.7}, "C4": {"Vzz_1e21_V_per_m2": -3.42, "asymmetry": 0.82}, "C5": {"Vzz_1e21_V_per_m2": -3.41, "asymmetry": 0.85}, "C6": {"Vzz_1e21_V_per_m2": 3.7, "asymmetry": 0.39}, "C7": {"Vzz_1e21_V_per_m2": 3.63, "asymmetry": 0.26}, "C8": {"Vzz_1e21_V_per_m2": 3.18, "asymmetry": 0.24}, "C9": {"Vzz_1e21_V_per_m2": 3.66, "asymmetry": 0.07}, "C10": {"Vzz_1e21_V_per_m2": 3.7, "asymmetry": 0.07}, "C11": {"Vzz_1e21_V_per_m2": 3.05, "asymmetry": 0.22}, "C12": {"Vzz_1e21_V_per_m2": 3.61, "asymmetry": 0.33}, "C13": {"Vzz_1e21_V_per_m2": 3.23, "asymmetry": 0.77}, "C14": {"Vzz_1e21_V_per_m2": 2.73, "asymmetry": 0.99}, "O1": {"Vzz_1e21_V_per_m2": -12.2, "asymmetry": 0.94, "isotope": "17O", "quadrupole_coupling_size_MHz": 7.54, "highest_NQR_line_MHz": 2.01}, "O2": {"Vzz_1e21_V_per_m2": -15.1, "asymmetry": 0.23, "isotope": "17O", "quadrupole_coupling_size_MHz": 9.37, "highest_NQR_line_MHz": 2.78}, "O3": {"Vzz_1e21_V_per_m2": -15.0, "asymmetry": 0.78, "isotope": "17O", "quadrupole_coupling_size_MHz": 9.28, "highest_NQR_line_MHz": 2.54}, "O4": {"Vzz_1e21_V_per_m2": -11.2, "asymmetry": 0.7, "isotope": "17O", "quadrupole_coupling_size_MHz": 6.94, "highest_NQR_line_MHz": 1.93}, "O5": {"Vzz_1e21_V_per_m2": -16.3, "asymmetry": 0.02, "isotope": "17O", "quadrupole_coupling_size_MHz": 10.1, "highest_NQR_line_MHz": 3.02}, "O6": {"Vzz_1e21_V_per_m2": -11.1, "asymmetry": 0.74, "isotope": "17O", "quadrupole_coupling_size_MHz": 6.86, "highest_NQR_line_MHz": 1.89}, "O7": {"Vzz_1e21_V_per_m2": 10.7, "asymmetry": 0.76, "isotope": "17O", "quadrupole_coupling_size_MHz": 6.62, "highest_NQR_line_MHz": 1.82}, "O8": {"Vzz_1e21_V_per_m2": -10.6, "asymmetry": 0.86, "isotope": "17O", "quadrupole_coupling_size_MHz": 6.55, "highest_NQR_line_MHz": 1.77}, "Cl1": {"Vzz_1e21_V_per_m2": 37.5, "asymmetry": 0.08, "isotope": "35Cl", "quadrupole_coupling_size_MHz": 74.1, "highest_NQR_line_MHz": 37.1}, "Cl2": {"Vzz_1e21_V_per_m2": 36.4, "asymmetry": 0.09, "isotope": "35Cl", "quadrupole_coupling_size_MHz": 72.0, "highest_NQR_line_MHz": 36.0}, "Cl3": {"Vzz_1e21_V_per_m2": 36.6, "asymmetry": 0.09, "isotope": "35Cl", "quadrupole_coupling_size_MHz": 72.4, "highest_NQR_line_MHz": 36.2}}}, "ground_state": {"method": "r²SCAN+rVV10", "program": "dft", "energy_above_hull_meV_per_atom": 271, "magnetic_order": "antiferromagnetic"}, "notes_on_the_results": {"notes": ["By Löwdin's projections, Cu's d orbitals hold 9.24 electrons, and dxy + dx²−y² − (dxz + dyz)/2 − dz² is −0.61, with z along the axis of Vzz. These counts move charge from anions to cations, so they compare only between sites with like neighbours, and to about 0.03 electron. A positive imbalance makes Vzz more positive, but uneven p orbitals, which aren't counted, often outweigh it.", "Where the asymmetry is near 1, Vzz's sign and axis say little.", "The remaining notes are on the crystal's structure and ground state.", "Its volume ends 6% smaller than in the measured structure from which it began. The calculation leaves out thermal and zero-point expansion."]}, "run_times": {"this_property": ["r²SCAN+rVV10 single point with electric field gradients (72 atoms, 48 k-points, spin-polarised): 2.4 min on 16 vCPUs (AMD EPYC).", "r²SCAN+rVV10 single point (72 atoms, 48 k-points, spin-polarised): 8.3 min on 16 vCPUs (Intel Xeon).", "Together these used 2.8 vCPU-hours."]}}